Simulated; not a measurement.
{"formula": "Ag3MgF6", "space_group": "P2_1/c", "property": "surface energy and band edges", "of": {"face": "(0 0 1)", "termination": "Ag, with F at 0.41 Å beneath it as cut"}, "method": {"name": "r²SCAN on a slab, with HSE06 for the band edges that are marked so", "program": "dft", "known_error": "Magnets with a gap are untested, and on ten faces of other crystals ionisation energies were on average 0.8 eV too low in r²SCAN and 0.4 eV off in HSE06, and up to 1.7 and 1.1 too low."}, "notes": ["The slab was started in the crystal's magnetic order, and no other was tried at the face.", "The moments are sizes, for each element's outermost atoms, however deep those lie. Each is within a sphere whose radius is about 0.4 of its atom's shortest bond, so a change in that bond at the face changes the value by that alone.", "The cut isn't flat, but goes round some atoms.", "The cut breaks 26.2 Ag–F (2.40 to 2.68 Å) bonds per nm², for the two new faces together.", "The slab's atoms weren't shaken in DFT, so any distortion that orders the orbitals at the face may have been missed. In our tests with a U on six faces whose ions have a choice of orbitals, shaking lowered two surface energies, by 12 and 23%.", "The slab is bare and stoichiometric. A learned potential (PET-OMat) chose its cut and starting positions, from which r²SCAN relaxed it, with its middle held. A reconstruction may have been missed.", "The remaining notes are on the crystal's structure and ground state.", "r²SCAN can choose the wrong magnetic order, or give one to a crystal that really has none."], "caution": "The crystal's structure or ground state is in some doubt; see the notes after the results.", "values": {"surface_energy_J_per_m2": 0.55, "ionisation_energy_eV": 6.32, "electron_affinity_eV": 6.02, "ionisation_energy_hse06_eV": 7.19, "electron_affinity_hse06_eV": 5.57, "gap_at_face_eV": 0.3, "tensile_surface_stress_averaged_over_directions_N_per_m": -0.1, "outer_atoms_move_out_from_slab_middle_A": {"Ag": -0.38}, "moment_within_spheres_of_topmost_atoms_μB": {"Ag": 0.02}, "their_moment_within_spheres_in_the_crystal_μB": {"Ag": 0.04}}, "structure": {"cell": {"a": 5.428, "b": 5.624, "c": 10.036, "beta": 119.5}, "sites": [["Ag", "2a", 0, 0, 0], ["Ag", "4e", 0.2674, 0.0531, 0.7569], ["Mg", "2d", 0.5, 0, 0.5], ["F", "4e", 0.1897, 0.0346, 0.2897], ["F", "4e", 0.2644, 0.697, 0.0611], ["F", "4e", 0.3717, 0.2076, 0.0625]], "relaxed_in": "r²SCAN", "starting_structure": "a calculated one from the Alexandria database", "slab": {"atoms": 60, "thickness_A": 26.2, "surface_cell": {"a": 5.43, "b": 5.62, "gamma": 90.0}}}, "ground_state": {"method": "r²SCAN", "program": "dft", "energy_above_hull_meV_per_atom": 28, "magnetic_order": "ferromagnetic", "kind_of_order_is_decided_in_this_method": false}, "notes_on_the_results": {"notes": ["Another cut of this face gives 0.46 J/m², as the mean of its two sides.", "The remaining notes are on the crystal's structure and ground state.", "The magnetic order is undecided, since the lowest states are too close to rank with confidence.", "The gap depends on the order: in r²SCAN and on the same k-points, another state, with opposed spins and no net moment, has a gap that is 0.07 eV wider.", "Without a U, the gap in r²SCAN of a compound with moments on an open d shell can be several times too narrow."]}, "run_times": {"this_property": ["The learned potential PET-OMat, first guess at the structure, which DFT may not use (20 atoms): 15 s on 4 vCPUs (AMD EPYC).", "The learned potential PET-OMat, screening and relaxations of candidate slabs, 4 runs: from 2.0 min (at most 96 atoms, 1 face) to 5.1 min (at most 96 atoms, 14 faces) on 16 vCPUs (Intel Xeon), summing to 12 min.", "r²SCAN relaxation in a fixed cell, 7 runs (spin-polarised, cell with vacuum): from 63 s (60 atoms, 20 k-points, 3 steps) to 9.5 min (80 atoms, 6 k-points, 11 steps) on 16 vCPUs, summing to 22 min.", "r²SCAN single point, 14 runs (spin-polarised): from 20 s (20 atoms, 120 k-points) to 2.6 min (60 atoms, 30 k-points, cell with vacuum) on 16 vCPUs, summing to 15 min.", "r²SCAN single point with band energies, 4 runs (spin-polarised): from 7 s (20 atoms, 72 k-points, bands at 1 k-point) to 7.1 min (60 atoms, 24 k-points, bands at 29 k-points, cell with vacuum) on 16 vCPUs, summing to 14 min.", "r²SCAN single point with band energies (20 atoms, 24 k-points, bands at 1 k-point, spin-polarised): 16 s on 4 vCPUs (Intel Xeon).", "HSE06 single point with band energies (20 atoms, 24 k-points, bands at 4 k-points, spin-polarised): 37 s on 16 vCPUs (AMD EPYC).", "HSE06 single point, 3 runs (40 atoms, spin-polarised, cell with vacuum): from 2.6 min (6 k-points) to 2.9 min (9 k-points) on 16 vCPUs, summing to 8.2 min.", "Together these used 19 vCPU-hours.", "These runs were for 4 cuts of its faces together."]}}